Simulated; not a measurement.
{"formula": "Tl(H2S)(SH)", "space_group": "P-1", "property": "effective masses", "method": {"name": "r²SCAN+rVV10 without spin–orbit coupling or phonons, as the bare bands' conductivity masses, averaged over each edge's carriers at 300 K", "program": "The DFT code and BoltzTraP2 26.3.1", "known_error": "In our tests against HSE06 with spin–orbit coupling, r²SCAN's mean masses were 8% off for the electrons of 12 semiconductors and 13% off for the holes of nine, which were mostly too light."}, "notes": ["A carrier's mass is the harmonic mean over directions.", "The distance to the next band is the least at one k-point, among the states within 0.1 eV of the edge.", "Spin–orbit coupling on its heavy atoms can change the masses markedly.", "Coordinates of k are in the reciprocal axes of the conventional cell.", "The remaining notes are on the crystal's structure and ground state.", "The gap in r²SCAN+rVV10 is typically 20 to 30% too narrow, by our tests.", "With spin–orbit coupling a gap in r²SCAN+rVV10 is usually too narrow, so it needn't be nearer the real one than the gap without."], "values": {"electron_mass_mₑ": 0.73, "electron_masses_by_direction_mₑ": {"at 18° from [101]": 0.56, "at 15° from [11−1]": 0.67, "at 21° from [1−10]": 1.2}, "electron_density_of_states_mass_mₑ": 1.2, "effective_density_of_conduction_states_at_300_K_per_cm3": 3.2e+19, "conduction_bottom_at": "near k = (0.03, 0.2, 0.27)", "distance_to_the_next_conduction_band_eV": 0.8, "hole_mass_mₑ": 1.4, "hole_masses_by_direction_mₑ": {"at 9° from [111]": 0.84, "at 22° from the normal to the bc plane": 1.4, "at 17° from [11−1]": 3.5}, "hole_density_of_states_mass_mₑ": 2.5, "effective_density_of_valence_states_at_300_K_per_cm3": 9.6e+19, "valence_top_at": "near k = (0.13, 0.1, 0.24)", "distance_to_the_next_valence_band_eV": 0.54}, "structure": {"cell": {"a": 5.071, "b": 6.614, "c": 7.653, "alpha": 66.8, "beta": 74.58, "gamma": 69.14}, "sites": [["Tl", "2i", -0.0041, 0.1452, 0.2125], ["H", "2i", 0.2373, 0.4832, 0.4995], ["H", "2i", 0.3551, 0.5678, 0.1407], ["H", "2i", 0.4311, 0.238, 0.7119], ["S", "2i", 0.3458, 0.2537, 0.5481], ["S", "2i", 0.3945, 0.7774, 0.047]], "relaxed_in": "r²SCAN+rVV10", "starting_structure": "a calculated one from the Alexandria database"}, "ground_state": {"method": "r²SCAN+rVV10", "program": "dft", "energy_above_hull_meV_per_atom": 29, "magnetic_order": "none"}, "run_times": {"this_property": ["r²SCAN+rVV10 single point with band energies, 5 runs (12 atoms, 60 k-points): from 5 s (bands at 141 k-points) to 9 s (bands at 320 k-points) on 16 vCPUs, summing to 34 s.", "r²SCAN+rVV10 single point with band energies (12 atoms, 60 k-points, bands at 2 k-points): 8 s on 4 vCPUs (Intel Xeon).", "BoltzTraP2, band interpolation and Boltzmann transport (12 atoms, 3 bands, 649 irreducible k-points): 10 s on 4 vCPUs (AMD EPYC).", "Together these used 10 vCPU-minutes."]}}